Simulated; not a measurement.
{"formula": "K3CaIr2O9", "space_group": "P6_3/mmc", "property": "Mössbauer parameters", "of": {"nucleus": "193Ir"}, "method": {"name": "r²SCAN", "program": "dft", "known_error": "These runs use the DFT code's usual PAW data, as the ground state did."}, "notes": ["The hyperfine field rests on the calculated magnetic order, leaves out its orbital and dipolar parts, which can be as large, and isn't given as a value. It has hardly been tested at this nucleus, and may be several times off.", "Spin–orbit coupling is left out, which can move the gradients at and beside Ir. In our tests it moved some heavy elements' by next to nothing, and Bi's in Bi₂Se₃ by over half.", "The gradients are those of the magnetic state, whose order, uneven filling of the orbitals or slight distortion can give a site a gradient or an asymmetry that the structure's symmetry forbids.", "The gradient at Ir depends on how its open d shell is filled, which spin–orbit coupling, left out here, can change. In our tests on four salts of Fe with nearly degenerate d orbitals, the splittings were mostly 1.6 to 3 times too large.", "The remaining notes are on the crystal's structure and ground state.", "Without a U, r²SCAN can turn an insulating oxide or halide with moments into a metal.", "The magnetic orders were compared without spin–orbit coupling, which is strong on Ir, and can change which is lowest.", "r²SCAN can give a metal moments that are too large, or that the real one lacks, and can choose the wrong order."], "values": {"sites": {"Ir": {"isomer_shift_mm_per_s": 1.31, "quadrupole_splitting_mm_per_s": -1.26, "Vzz_1e21_V_per_m2": -8.2, "asymmetry": 0, "Vzz_axis": "along c", "contact_hyperfine_field_T": null}}}, "structure": {"cell": {"a": 5.967, "c": 14.483}, "sites": [["K", "2b", 0, 0, 0.25], ["K", "4f", "1/3", "2/3", 0.1073], ["Ca", "2a", 0, 0, 0], ["Ir", "4f", "1/3", "2/3", 0.6541], ["O", "6h", 0.5265, 0.053, 0.25], ["O", "12k", 0.1803, 0.3606, 0.5898]], "relaxed_in": "r²SCAN", "starting_structure": "a guess, made by putting other elements into another crystal's structure, and relaxing or resizing it with learned potentials"}, "ground_state": {"method": "r²SCAN", "program": "dft", "energy_above_hull_meV_per_atom": 0, "magnetic_order": "antiferromagnetic"}, "notes_on_the_results": {"notes": ["The parameters are for atoms at rest. Velocities are for the γ ray of 73 keV. The splitting has the sign of eQVzz, for the ground level's tabulated quadrupole moment Q of +751 mb (Stone, IAEA, INDC(NDS)-0833, 2021).", "At Ir the calculation gives a contact hyperfine field of size 69.7 T.", "By Löwdin's projections in the DFT code, Ir's d orbitals hold 6.54 electrons, and dxy + dx²−y² − (dxz + dyz)/2 − dz² is −0.07, with z along the axis of Vzz. These counts move charge from anions to cations, so they compare only between sites with like neighbours, and to about 0.03 electron. A positive imbalance makes Vzz more positive, but uneven p orbitals, which aren't counted, often outweigh it.", "The isomer shift is against Ir metal, from the density at the nucleus by a straight line that is fitted to the measured shifts of 7 sites. So few sites make the known error itself unsure, and five of them are complex ions, which we calculated in salts of our own choice.", "The remaining notes are on the crystal's structure and ground state.", "The crystal's relaxation began in space group C2/c with 30 atoms in the primitive cell, and ended within 0.03 Å of the higher symmetry of space group P6_3/mmc.", "We don't give the band gap with spin–orbit coupling, which is in doubt."]}, "run_times": {"this_property": ["r²SCAN single point with electric field gradients (30 atoms, 240 k-points, spin-polarised): 4.6 min on 16 vCPUs (Intel Xeon).", "r²SCAN single point with electric field gradients on a coarser k-mesh as a check (30 atoms, 120 k-points, spin-polarised): 3.2 min on 16 vCPUs (Intel Xeon).", "r²SCAN single point (30 atoms, 240 k-points, spin-polarised): 4.7 min on 16 vCPUs (Intel Xeon).", "Together these used 3.3 vCPU-hours."]}}